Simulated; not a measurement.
{"formula": "YIn2CrS6", "space_group": "R3", "property": "band gap and magnetic moments under pressure", "method": {"name": "r²SCAN, from cells of slightly less and more volume with the shape and atoms relaxed, at 0 K", "program": "dft", "known_error": "In our tests of r²SCAN on nine mostly stiff crystals without moments, the gap's dE/d ln V was on average 1.0 eV from the measured one and its dE/dP 7 meV per GPa, though a soft crystal's error per GPa can be many times that, and those tests say nothing of a magnet's slopes."}, "notes": ["The remaining notes are on the crystal's structure and ground state.", "r²SCAN can choose the wrong magnetic order, or give one to a crystal that really has none."], "caution": "The crystal's structure or ground state is in some doubt; see the notes after the results.", "values": {"gap_slope_with_pressure_meV_per_GPa": 21.2, "gap_slope_with_log_volume_eV": -1.77, "least_direct_gap_slope_with_log_volume_eV": -1.33, "log_moment_slope_with_log_volume": 0.38, "hydrostatic_bulk_modulus_GPa": 83.7}, "structure": {"cell": {"a": 6.528, "c": 17.646}, "sites": [["Y", "3a", 0, 0, 0], ["In", "3a", 0, 0, 0.2007], ["In", "3a", 0, 0, 0.7114], ["Cr", "3a", 0, 0, 0.508], ["S", "9b", 0.0275, 0.6938, 0.1016], ["S", "9b", 0.0488, 0.3772, 0.261]], "relaxed_in": "r²SCAN", "starting_structure": "a calculated one from the Alexandria database"}, "ground_state": {"method": "r²SCAN", "program": "dft", "energy_above_hull_meV_per_atom": 64, "band_gap_eV": 1.95, "magnetic_order": "antiferromagnetic"}, "notes_on_the_results": {"notes": ["With 2% less and more volume (steps of 0.02 in ln V), and the shape and atoms relaxed, in the same magnetic order, the pressure changes by +1.75 and −1.60 GPa, which is a bulk modulus of 83.7 GPa. Each 1% of volume changes a by 0.30% and c by 0.40%.", "The r²SCAN gap changes by +33 meV when squeezed and by −38 meV when stretched, so dE/d ln V is −1.77 eV and dE/dP is 21.2 meV per GPa.", "The least direct gap changes by +25 meV when squeezed and by −29 meV when stretched, so its dE/d ln V is −1.33 eV and its dE/dP is 15.9 meV per GPa.", "The integral of the spin density's size, which is 0.36 μB per atom, changes by −0.75% when squeezed and by +0.78% when stretched, so d ln m/d ln V is 0.38.", "The remaining notes are on the crystal's structure and ground state.", "Without a U, the gap in r²SCAN of a compound with moments on an open d shell can be several times too narrow."]}, "run_times": {"this_property": ["r²SCAN relaxation in a fixed cell, 9 runs (20 atoms, 90 k-points, spin-polarised): from 95 s (3 steps) to 4.9 min (4 steps) on 16 vCPUs (Intel Xeon), summing to 29 min.", "r²SCAN single point with band energies, 3 runs (20 atoms, 90 k-points, spin-polarised): from 38 s to 2.1 min (both of those: bands at 78 k-points) on 16 vCPUs, summing to 4.3 min.", "Together these used 8.8 vCPU-hours."]}}